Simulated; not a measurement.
{"series": "The resistivity of foreign atoms on the Si site 4c (number 2) of ZrSi2", "what_changes": "the foreign element", "about": "These values are gathered from the members' own records, and the series may have further members that aren't given here. A pair of members is compared in the methods that have both. The methods disagree on it if two put it in opposite orders, each by more than any stated margin, and it's otherwise too close to tell if one is within that margin. Signs are counted likewise. A percentage is null where the mean size is within the margin. Agreement between methods doesn't show that they're right.", "quantities": [{"quantity": "the added resistivity in the dilute limit, in µΩ·cm per at.%, as a mean over directions", "methods_and_checks": ["The cold residual resistivity of a lone relaxed defect, by plane-wave PAW DFT, with no spin–orbit coupling. This method passed its lab check on elemental metals. The main method differed from the measured residual resistivities of 67 solutes and vacancies, in 12 elemental metals, by 30% on average, where our limit for passing is 35%. The 6 vacancies were off by a factor of 1.6 on average (5 too high), and the 12 solutes in cobalt by a factor of 1.6 on average (11 too low). The worst was a magnetic solute, too low by a factor of 4.9 in r²SCAN, but within a quarter in three other functionals. The main method differed from 6 less certain values, among them Ru's only two, by a factor of 2.3 on average. We found no measurement for Rh, Ir or a compound."], "members": [{"member": "H bound to a vacancy on the Si site 4c (number 2)", "r²SCAN": 26.1, "PBEsol": 22.8, "RPBE": 25.0, "LAK": 28.0}, {"member": "B", "note": "In RPBE the program warns that the defect's disturbance fills the supercell.", "r²SCAN": 2.33, "PBEsol": 2.11, "RPBE": 2.15, "LAK": 2.48}, {"member": "C", "r²SCAN": 33.2, "PBEsol": 28.1, "RPBE": 31.5, "LAK": 38.3}, {"member": "N bound to a vacancy on the Si site 4c (number 2)", "r²SCAN": 56.7, "PBEsol": 51.8, "RPBE": 57.8, "LAK": 61.3}, {"member": "O bound to a vacancy on the Si site 4c (number 2)", "r²SCAN": 49.2, "PBEsol": 46.7, "RPBE": 50.7, "LAK": 52.3}, {"member": "F bound to a vacancy on the Si site 4c (number 2)", "r²SCAN": 36.9, "PBEsol": 33.7, "RPBE": 35.5, "LAK": 39.2}, {"member": "Al", "r²SCAN": 4.16, "PBEsol": 3.74, "RPBE": 4.16, "LAK": 4.52}, {"member": "P", "r²SCAN": 6.6, "PBEsol": 5.39, "RPBE": 6.49, "LAK": 7.94}, {"member": "Cl", "r²SCAN": 51.5, "PBEsol": 45.7, "RPBE": 49.5, "LAK": 54.3}, {"member": "Ti", "note": "It has a moment only in r²SCAN, and r²SCAN tends to overstate metals' moments.", "r²SCAN": 71.3, "PBEsol": 84.6, "RPBE": 86.7}, {"member": "Co", "note": "It has a moment only in r²SCAN and RPBE, and r²SCAN tends to overstate metals' moments.", "r²SCAN": 31.8, "PBEsol": 57.0, "RPBE": 61.8}, {"member": "Ni", "note": "The small cell's value is 19% higher, so the large one's may not have converged.", "r²SCAN": 34.2, "PBEsol": 31.0, "RPBE": 32.9, "LAK": 35.8}, {"member": "Cu", "r²SCAN": 21.2, "PBEsol": 19.1, "RPBE": 20.6, "LAK": 22.7}, {"member": "Ge", "r²SCAN": 0.396, "PBEsol": 0.361, "RPBE": 0.394, "LAK": 0.397}, {"member": "W", "r²SCAN": 125.0, "PBEsol": 123.0, "RPBE": 123.0, "LAK": 126.0}, {"member": "Pt", "note": "The small cell's value is 16% higher, so the large one's may not have converged.", "r²SCAN": 40.9, "PBEsol": 37.3, "RPBE": 39.1, "LAK": 43.1}], "agreement": {"margin": 0.1, "PBEsol against r²SCAN": {"on_each_member's_sign": {"agree": 16, "disagree": 0}, "on_each_pair's_order": {"agree": 112, "disagree": 8}, "mean_difference": 0.0572, "mean_absolute_difference_as_percent_of_the_mean_size": 12.9, "mean_absolute_difference_in_changes_between_members_as_percent_of_their_mean_size": 20.4}, "RPBE against r²SCAN": {"on_each_member's_sign": {"agree": 16, "disagree": 0}, "on_each_pair's_order": {"agree": 112, "disagree": 8}, "mean_difference": 2.24, "mean_absolute_difference_as_percent_of_the_mean_size": 10.2, "mean_absolute_difference_in_changes_between_members_as_percent_of_their_mean_size": 19.5}, "LAK against r²SCAN": {"on_each_member's_sign": {"agree": 14, "disagree": 0}, "on_each_pair's_order": {"agree": 90, "disagree": 1}, "mean_difference": 2.0, "mean_absolute_difference_as_percent_of_the_mean_size": 5.7, "mean_absolute_difference_in_changes_between_members_as_percent_of_their_mean_size": 5.2}}}]}